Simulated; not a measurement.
{"formula": "PbBeF4", "space_group": "Pnma", "property": "phonon spectrum", "method": {"name": "harmonic phonons by finite displacements in r²SCAN+rVV10", "program": "Our DFT code for the forces and phonopy 4.13 for the interpolation, with our own scripts for the force constants and sums", "known_error": "In our tests of r²SCAN, 11 of 136 crystals with a measured structure had an imaginary mode, and in 7 crystals whose lowest mode was at 20i to 73i cm⁻¹, VASP's lay within 9 cm⁻¹ of it."}, "notes": ["The force constants are from frozen waves at 8 distinct wavevectors, on a superlattice that is at least 10 Å across.", "The LO–TO splitting is from Born charges and ε∞ found by perturbation theory in our DFT code with r²SCAN.", "The optical frequencies at Γ are without the shift of the longitudinal modes.", "The zone's boundary is listed only where a wave doubles the cell.", "The dispersion's lines are in the reciprocal axes of the conventional cell, and run from Γ up to the wave that doubles the primitive cell. A point with * is interpolated, which is least sure for the lowest branches, and can make a real mode imaginary. At ζ = 0 the longitudinal modes have their shift for that direction.", "A negative frequency is an imaginary one.", "Wavevectors q are in the reciprocal axes of the conventional cell.", "The vibrations are calculated without spin–orbit coupling, which can shift them with such heavy atoms.", "The remaining notes are on the crystal's structure and ground state.", "Without spin–orbit coupling, the gap in r²SCAN+rVV10 of a halide of Tl or Pb is typically about 10% too narrow.", "With spin–orbit coupling a gap in r²SCAN+rVV10 is usually too narrow, so it needn't be nearer the real one than the gap without."], "caution": "Some of these results are doubtful; see the notes after them.", "structure": {"cell": {"a": 8.736, "b": 5.334, "c": 6.996}, "sites": [["Pb", "4c", 0.2428, 0.25, 0.2512], ["Be", "4c", 0.0584, 0.25, 0.764], ["F", "4c", 0.1328, 0.25, 0.5622], ["F", "4c", 0.2003, 0.25, 0.9021], ["F", "8d", -0.0329, 0.0091, 0.7954]], "relaxed_in": "r²SCAN+rVV10", "starting_structure": "a calculated one from the Materials Project"}, "values": {"has_imaginary_modes": true, "most_imaginary_frequency_cm-1": -51, "most_imaginary_at": "q = (0, 0, 1/2)", "highest_frequency_cm-1": 965, "optical_frequencies_at_gamma_cm-1": [-32, -16, 19, 35, 46, 48, 56, 57, 66, 67, 69, 83, 85, 87, 89, 93, 99, 105, 107, 122, 123, 131, 132, 136, 138, 141, 141, 146, 155, 159, 163, 205, 209, 210, 211, 249, 254, 261, 266, 268, 269, 345, 350, 363, 365, 385, 386, 400, 407, 412, 412, 413, 427, 590, 591, 594, 616, 707, 708, 713, 733, 802, 809, 816, 858, 867, 867, 878, 888], "highest_longitudinal_frequency_at_gamma_cm-1": 965, "frequencies_at_zone_boundary_cm-1": {"q = (0, 0, 1/2)": [-51, -51, 25, 25, 29, 29, 45, 45, 61, 61, 69, 69, 77, 77, 90, 90, 90, 90, 102, 102, 105, 105, 116, 116, 121, 121, 145, 145, 147, 147, 162, 162, 180, 180, 211, 211, 228, 228, 241, 241, 255, 255, 280, 280, 366, 366, 376, 376, 386, 386, 402, 402, 411, 411, 413, 413, 585, 585, 597, 597, 721, 721, 775, 775, 807, 807, 849, 849, 861, 861, 874, 874], "q = (1/2, 0, 1/2)": [-47, -47, 32, 32, 40, 40, 54, 54, 56, 56, 72, 72, 80, 80, 86, 86, 94, 94, 99, 99, 100, 100, 113, 113, 129, 129, 131, 131, 148, 148, 160, 160, 202, 202, 211, 211, 230, 230, 240, 240, 258, 258, 270, 270, 369, 369, 375, 375, 399, 399, 401, 401, 405, 405, 407, 407, 591, 591, 591, 591, 730, 730, 755, 755, 821, 821, 847, 847, 864, 864, 871, 871], "q = (1/2, 0, 0)": [-23, -23, 18, 18, 34, 34, 42, 42, 54, 54, 62, 62, 72, 72, 73, 73, 98, 98, 101, 101, 104, 104, 125, 125, 128, 128, 130, 130, 134, 134, 161, 161, 188, 188, 210, 210, 224, 224, 255, 255, 257, 257, 272, 272, 350, 350, 364, 364, 399, 399, 400, 400, 405, 405, 418, 418, 592, 592, 605, 605, 710, 710, 724, 724, 810, 810, 862, 862, 873, 873, 897, 897], "q = (0, 1/2, 1/2)": [-20, -20, 25, 25, 45, 45, 55, 55, 61, 61, 64, 64, 66, 66, 90, 90, 107, 107, 116, 116, 125, 125, 136, 136, 146, 146, 156, 156, 160, 160, 170, 170, 173, 173, 197, 197, 228, 228, 243, 243, 246, 246, 269, 269, 364, 364, 365, 365, 387, 387, 393, 393, 401, 401, 449, 449, 580, 580, 589, 589, 726, 726, 745, 745, 790, 790, 803, 803, 876, 876, 943, 943], "q = (0, 1/2, 0)": [-15, -15, 39, 39, 43, 43, 49, 49, 52, 52, 66, 66, 68, 68, 94, 94, 113, 113, 123, 123, 126, 126, 128, 128, 132, 132, 150, 150, 160, 160, 166, 166, 175, 175, 185, 185, 233, 233, 239, 239, 239, 239, 262, 262, 352, 352, 355, 355, 392, 392, 401, 401, 407, 407, 445, 445, 590, 590, 594, 594, 708, 708, 722, 722, 796, 796, 816, 816, 875, 875, 941, 941], "q = (1/2, 1/2, 1/2)": [12, 12, 12, 12, 49, 49, 49, 49, 64, 64, 64, 64, 78, 78, 78, 78, 113, 113, 113, 113, 124, 124, 124, 124, 146, 146, 146, 146, 164, 164, 164, 164, 186, 186, 186, 186, 238, 238, 238, 238, 257, 257, 257, 257, 366, 366, 366, 366, 394, 394, 394, 394, 424, 424, 424, 424, 585, 585, 585, 585, 736, 736, 736, 736, 796, 796, 796, 796, 907, 907, 907, 907], "q = (1/2, 1/2, 0)": [12, 12, 12, 12, 48, 48, 48, 48, 65, 65, 65, 65, 84, 84, 84, 84, 114, 114, 114, 114, 121, 121, 121, 121, 137, 137, 137, 137, 166, 166, 166, 166, 178, 178, 178, 178, 239, 239, 239, 239, 249, 249, 249, 249, 354, 354, 354, 354, 400, 400, 400, 400, 425, 425, 425, 425, 592, 592, 592, 592, 715, 715, 715, 715, 806, 806, 806, 806, 905, 905, 905, 905]}, "dispersion_cm-1": {"(ζ, 0, 0)": {"ζ = 0": [-32, -16, 0, 0, 0, 19, 36, 46, 48, 56, 57, 66, 67, 69, 83, 85, 87, 89, 93, 99, 105, 107, 123, 126, 131, 132, 136, 138, 141, 141, 146, 159, 163, 205, 209, 211, 211, 237, 249, 254, 261, 266, 269, 278, 345, 355, 363, 365, 385, 386, 400, 407, 412, 412, 413, 427, 591, 591, 594, 616, 708, 712, 713, 733, 802, 817, 858, 867, 867, 878, 888, 906], "ζ = 1/4*": [-31, -14, 9, 22, 27, 28, 29, 42, 53, 53, 63, 67, 69, 71, 75, 82, 90, 92, 96, 100, 104, 113, 124, 124, 128, 130, 133, 133, 138, 140, 159, 160, 166, 202, 210, 211, 214, 234, 251, 254, 259, 265, 268, 276, 346, 353, 363, 365, 389, 390, 402, 407, 408, 410, 413, 425, 590, 594, 596, 613, 708, 712, 716, 731, 804, 815, 859, 866, 869, 876, 891, 903], "ζ = 1/2": [-23, -23, 18, 18, 34, 34, 42, 42, 54, 54, 62, 62, 72, 72, 73, 73, 98, 98, 101, 101, 104, 104, 125, 125, 128, 128, 130, 130, 134, 134, 161, 161, 188, 188, 210, 210, 224, 224, 255, 255, 257, 257, 272, 272, 350, 350, 364, 364, 399, 399, 400, 400, 405, 405, 418, 418, 592, 592, 605, 605, 710, 710, 724, 724, 810, 810, 862, 862, 873, 873, 897, 897]}, "(0, ζ, 0)": {"ζ = 0": [-32, -16, 0, 0, 0, 19, 35, 46, 48, 56, 57, 66, 69, 82, 83, 85, 87, 89, 93, 99, 107, 122, 123, 126, 131, 136, 138, 141, 141, 146, 155, 159, 163, 205, 207, 209, 211, 219, 249, 254, 261, 266, 268, 269, 345, 350, 363, 365, 385, 386, 400, 407, 412, 412, 413, 427, 590, 591, 594, 616, 707, 708, 713, 733, 802, 809, 817, 867, 867, 878, 888, 965], "ζ = 1/4*": [-30, 23, 29, 31, 34, 38, 47, 50, 51, 53, 63, 66, 66, 79, 82, 84, 103, 111, 112, 114, 118, 124, 124, 128, 134, 134, 142, 143, 150, 151, 151, 155, 160, 192, 199, 205, 221, 225, 243, 243, 246, 258, 265, 266, 345, 352, 360, 361, 398, 402, 403, 404, 409, 414, 415, 425, 590, 592, 593, 607, 707, 708, 716, 729, 799, 801, 809, 858, 872, 877, 897, 961], "ζ = 1/2": [-15, -15, 39, 39, 43, 43, 49, 49, 52, 52, 66, 66, 68, 68, 94, 94, 113, 113, 123, 123, 126, 126, 128, 128, 132, 132, 150, 150, 160, 160, 166, 166, 175, 175, 185, 185, 233, 233, 239, 239, 239, 239, 262, 262, 352, 352, 355, 355, 392, 392, 401, 401, 407, 407, 445, 445, 590, 590, 594, 594, 708, 708, 722, 722, 796, 796, 816, 816, 875, 875, 941, 941]}, "(0, 0, ζ)": {"ζ = 0": [-32, -16, 0, 0, 0, 19, 35, 46, 48, 56, 57, 66, 67, 69, 84, 85, 87, 89, 93, 99, 105, 122, 123, 131, 132, 136, 138, 141, 141, 146, 155, 159, 163, 192, 205, 211, 211, 217, 249, 254, 261, 268, 269, 271, 350, 350, 363, 365, 385, 386, 400, 408, 412, 412, 413, 427, 590, 591, 595, 616, 707, 708, 733, 802, 809, 817, 821, 858, 867, 867, 878, 895], "ζ = 1/4*": [-44, -37, 14, 15, 25, 30, 46, 49, 56, 59, 62, 73, 73, 76, 80, 82, 89, 92, 94, 101, 104, 119, 121, 121, 126, 126, 143, 143, 145, 146, 151, 168, 168, 190, 206, 217, 217, 219, 244, 254, 255, 259, 273, 280, 355, 361, 367, 370, 385, 386, 402, 407, 408, 412, 413, 422, 587, 588, 593, 608, 714, 716, 748, 794, 802, 818, 828, 859, 864, 870, 877, 879], "ζ = 11/24*": [-51, -50, 24, 26, 27, 30, 45, 45, 60, 63, 68, 70, 77, 77, 89, 90, 90, 90, 102, 102, 103, 107, 116, 117, 120, 121, 145, 145, 147, 147, 160, 164, 178, 182, 210, 213, 226, 229, 239, 243, 255, 255, 279, 281, 365, 367, 376, 377, 386, 386, 402, 403, 409, 413, 413, 413, 585, 585, 595, 598, 720, 721, 771, 779, 805, 809, 845, 854, 861, 862, 873, 874], "ζ = 1/2": [-51, -51, 25, 25, 29, 29, 45, 45, 61, 61, 69, 69, 77, 77, 90, 90, 90, 90, 102, 102, 105, 105, 116, 116, 121, 121, 145, 145, 147, 147, 162, 162, 180, 180, 211, 211, 228, 228, 241, 241, 255, 255, 280, 280, 366, 366, 376, 376, 386, 386, 402, 402, 411, 411, 413, 413, 585, 585, 597, 597, 721, 721, 775, 775, 807, 807, 849, 849, 861, 861, 874, 874]}}, "density_of_states": {"bin_width_cm-1": 50, "percent_of_modes": [7, 14, 17, 8, 8, 5, 0, 9, 7, 0, 0, 5, 1, 0, 5, 2, 4, 4, 2, 0], "percent_imaginary": 2.4}, "mean_frequency_cm-1": null, "zero_point_energy_meV_per_atom": null, "vibrational_entropy_J_per_K_mol_atoms": null, "isochoric_heat_capacity_J_per_K_mol_atoms": null}, "ground_state": {"method": "r²SCAN+rVV10", "program": "our DFT code", "energy_above_hull_meV_per_atom": 58, "magnetic_order": "none"}, "notes_on_the_results": {"notes": ["There are imaginary modes at 6 of the 8 wavevectors that were calculated. The lowest calculated mode is 51i cm⁻¹ at q = (0, 0, 1/2). It has 91% of its kinetic energy on F. F moves furthest. So the crystal would distort at 0 K, unless zero-point motion prevents it. Heat can make such a structure stable, which harmonic phonons can't show.", "The sums over the modes don't count as values, since they need every mode to be real. With every imaginary mode, which is 2.4% of all, taken as a real one of the same size, the sums over the zone give a mean frequency of 313 cm⁻¹, a zero-point energy of 58.1 meV per atom, and at 298 K an entropy of 28.7 and a heat capacity of 19.8 J/(K·mol of atoms). The lowest gap in the spectrum runs from 281 to 344 cm⁻¹.", "The remaining notes are on the crystal's structure and ground state.", "The crystal's relaxation moved far from the starting structure.", "The crystal lies 58 meV per atom above another structure of this formula, one built by analogy with a form of SrBeF₄, in space group P2_1/c."]}, "run_times": {"this_property": ["Our DFT code, r²SCAN+rVV10 single point (24 atoms, 32 k-points): 18 s on 4 vCPUs (AMD EPYC).", "Our DFT code, r²SCAN+rVV10 single point, 93 runs: from 4 s (24 atoms, 32 k-points) to 28 s (48 atoms, 16 k-points) on 16 vCPUs, summing to 21 min.", "Our DFT code, r²SCAN DFPT permittivity and Born charges with their ground state (24 atoms, 36 k-points, further k-points of its own for the field's response): 14 s on 16 vCPUs (AMD EPYC).", "phonopy, phonon spectrum and thermal properties from given force constants (24 atoms): 5 s on 4 vCPUs (AMD EPYC).", "phonopy, phonon density of states from given force constants (24 atoms): 2 s on 4 vCPUs (AMD EPYC).", "phonopy, phonon dispersion from given force constants (24 atoms): 2 s on 4 vCPUs (AMD EPYC).", "Together these used 5.8 vCPU-hours."]}}